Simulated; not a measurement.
{"formula": "Tl2CaIrO6", "space_group": "P2_1/c", "property": "magnetic ground state among collinear orders", "method": {"name": "r²SCAN", "program": "The DFT code, and the DFT code for spin–orbit coupling, in r²SCAN's locally collinear form", "known_error": "On oxides and halides that come out as metals without a U in our tests, it told rightly whether a magnet has a net moment or is an antiferromagnet in 25 of 44, and gave moments to 32 of 38 that have no magnetic order. Its competing phases and elements may have used any of our builds. Put on one zero, their energies agreed within 0.13 meV per atom in nine of ten, but about one magnetic run in fifty ended in another state."}, "notes": ["The moments are spins alone, and a site's is that within a sphere whose radius is about 0.4 of its atom's shortest bond. That holds only a third to three quarters of a 4d or 5d ion's spin.", "A label such as O1 counts that element's sites, in the structure's order.", "The values with spin–orbit coupling rest on a further run, with no atom moved and the spins started along c. All the others leave it out.", "Without a U, r²SCAN can turn an insulating oxide or halide with moments into a metal.", "The magnetic orders were compared without spin–orbit coupling, which is strong on Ir, and can change which is lowest.", "r²SCAN can give a metal moments that are too large, or that the real one lacks, and can choose the wrong order."], "caution": "Some of these results are doubtful; see the notes after them.", "structure": {"cell": {"a": 5.641, "b": 5.746, "c": 9.822, "beta": 124.25}, "sites": [["Tl", "4e", 0.2202, 0.0457, 0.7395], ["Ca", "2a", 0, 0, 0], ["Ir", "2d", 0.5, 0, 0.5], ["O", "4e", 0.1642, 0.1861, 0.4416], ["O", "4e", 0.2467, 0.7304, 0.4215], ["O", "4e", 0.4024, 0.0667, 0.2781]], "relaxed_in": "r²SCAN", "starting_structure": "a calculated one from the Alexandria database"}, "values": {"magnetic_order": "ferromagnetic", "kind_of_order_is_decided_in_this_method": true, "net_moment_μB_per_formula_unit": 1.14, "magnetisation_T": 0.1, "site_moments_μB": {"Ir": 0.54, "O1": 0.04, "O2": 0.08, "O3": 0.06}, "spin_polarisation_at_fermi_level_percent": -78, "with_spin_orbit": {"sizes_of_spin_moments_μB": {"Ir": 0.48}, "net_spin_moment_μB_per_formula_unit": 1.0}, "without_it_on_the_same_k_points": {"sizes_of_spin_moments_μB": {"Ir": 0.55}, "net_spin_moment_μB_per_formula_unit": 1.14}, "list_of_orders": [{"order": "parallel spins", "energy_meV_per_magnetic_atom": 0}, {"order": "spins opposed in half of the Ir–Ir pairs at 5.64 Å, half at 5.69 Å and none at 5.75 Å", "energy_meV_per_magnetic_atom": 10.0}, {"order": "spins opposed in none of the Ir–Ir pairs at 5.64 Å, half at 5.69 Å and 1/3 at 5.75 Å", "energy_meV_per_magnetic_atom": 12.7}, {"order": "spins opposed in all of the Ir–Ir pairs at 5.64 Å, all at 5.69 Å and none at 5.75 Å", "energy_meV_per_magnetic_atom": 14.4}]}, "ground_state": {"method": "r²SCAN", "program": "The DFT code, and the DFT code for spin–orbit coupling, in r²SCAN's locally collinear form", "energy_above_hull_meV_per_atom": 32}, "notes_on_the_results": {"notes": ["By their coarse meshes of k-points, the list's energies can be several meV off.", "The polarisation is averaged over about 0.1 eV, and is negative since it favours the minority spin.", "This is the lowest state found from ten collinear starts. The list's distances and energies, per Ir, are from rougher runs with fewer k-points, on the structure relaxed from parallel spins. With the two compared states relaxed and with the full k-points, the best other state of short period (spins opposed in all of the pairs at 5.64 Å, all at 5.69 Å and none at 5.75 Å) lies 13.6 meV per Ir higher. An order that turns over less often, as with two layers up and two down, or unevenly, as with one spin in four, lies closer to parallel spins, at +9.1 meV per Ir with the full k-points, but isn't counted as the best other state. At least one more order whose period is longer than the shortest in its direction lies closer too, and isn't counted either. The list leaves out further states, from +18.2 up.", "The spins' common axis was held where it started, and another may be lower in energy.", "With spin–orbit coupling, Ir's spin density can point many ways within each atom, and r²SCAN has no unique form for that. The run with it takes the locally collinear form, which follows the spin's direction at each point. The gap and Ir's spin can depend strongly on that choice, and on the code. The projected form, which is the DFT code's default and takes only the spin along one axis, tends to give narrower gaps, and the multicollinear form wider ones. None is known to be the most accurate.", "The integral of the spin density's size, whatever its direction, is 1.15 μB per formula unit with the coupling and 1.30 without it."]}}